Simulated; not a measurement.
{"material": "amorphous SiO₂/largely crystalline HfO₂ with an oxide layer of 75% Ti and 25% Sn", "family": "dipole layers between amorphous silica and largely crystalline hafnia", "design": {"dopant": "Sn", "codopant": "Ti", "share": 75}, "added_cations_1e14_per_cm2": {"Sn": 1.81, "Ti": 5.44}, "method": "Learned potentials made this structure. NEP89 quenched the two films, and PET-MAD relaxed them, and then, with every mass set to 25 u, melted the middle of the stack at 5000 K, held it at 3200 K for 4.5 ps, cooled it to 1400 K in 9 ps and then to 100 K, and relaxed it. r²SCAN at 500 eV (PAW, Γ point, dipole correction) then relaxed it for up to 12 steps, towards 0.12 eV/Å. Atoms tagged 0 stayed where the potentials put them, and those tagged 2 moved as one body. The undoped stacks' and crystalline oxides' values were calculated beforehand in the DFT code, with the same PAW files. A threshold shift is the vacuum step of a blank, which is the same stack with a layer of HfO₂, less this stack's.", "check_against_measurements": "This method missed its check: for six elements, differences between mean shifts were 0.32 V off, where 0.25 was allowed and predicting no change gives 0.44. That supports a large change's direction, and not its size. The other quantities are unchecked. No measured shift was compared for Sn. Measured with Ti alone, in other stacks: about +0.25 V for 1 nm of its oxide (Maeng et al., Applied Physics Letters 96, 082905, 2010).", "limits": "There is no silicon channel, gate metal or fixed charge, and the layer was put at the interface by hand. The potentials have no explicit long-range electrostatics. PET-MAD's energies favour large dipoles more than r²SCAN's do, so it probably exaggerates differences between layers. The slab's free faces can set its gap. The melt's height is fixed by an assumed volume for each oxide, which the added thickness mostly repeats.", "note": "This is one small glass. Its step scatters from glass to glass by 0.6 to 1.2 V, depending on the layer, so only the mean of many is a prediction. A state's shares are as the DFT code divides it among the atoms, and another division would give other shares.", "zero_of_the_shifts": "The blank only adds HfO₂ to HfO₂, which should shift nothing, yet its vacuum step lies 0.26 ± 0.05 V from that of the stack with no layer, for an unknown cause. So the zero of these shifts is unsure by about that much, and those from the blank were mostly more negative than the measured ones. This layer's mean shift is negative from the blank and positive from the stack with no layer, so the calculation doesn't show which way it moves a threshold.", "threshold_shift_of_all_cells_V": {"mean": -0.15, "standard_error": 0.065, "cells": 123, "mean_from_the_stack_with_no_layer": 0.126}, "r2SCAN": {"vacuum_step_hafnia_less_silica_eV": -2.03, "slab_gap_eV": 3.372, "highest_filled_state_shares": {"O": 0.95, "Si": 0.0, "Hf": 0.02, "Ti": 0.03, "Sn": 0.01}, "lowest_empty_state_shares": {"O": 0.21, "Si": 0.0, "Hf": 0.05, "Ti": 0.73, "Sn": 0.01}, "threshold_shift_V": 1.114, "largest_force_left_eV_per_angstrom": 0.089, "dopants": {"Sn": {"effective_coordination_number": 5.24, "oxygen_bond_angstrom": 2.031, "share_of_its_oxygens_on_Si": 0.27, "share_of_its_oxygens_on_Hf": 0.64}, "Ti": {"effective_coordination_number": 4.4, "oxygen_bond_angstrom": 1.873, "share_of_its_oxygens_on_Si": 0.28, "share_of_its_oxygens_on_Hf": 0.6}}, "Si_O_Si_bridges": 41, "oxygens_on_one_Si": 14, "O_O_bonds": 0}, "structure_from_the_learned_potentials": {"cell_angstrom": [10.5, 10.5, 30.0], "elements": "O O O O O O O O O O Si O O Si O Si O Si Si Si O O Si O Si Si O O O O O O O O O Si Si Si Si O O O O Si Si Si Si O O O O O O Si O Si Si Si O Si Si O O O Si O O O O O O O O O Hf O O Hf O O O O Hf Hf O Hf Hf O O O O O O O Hf Hf Hf O O O Hf O O O O Hf O O O O O Hf Hf O O O O Hf O O O Hf Hf O O Hf Hf O O O Hf O Hf O O Hf Hf O Hf O Hf O O O Ti Ti O O O O O O O O Ti O Sn Ti O Ti O O O O O O Ti Sn", "tags": "111111010110011001101100110001111110100000001100101011010100010101000000212212122222111121121111122112211112221212222211212122112222211111212211111111111111111111111111", "positions_angstrom": [[1.703, 2.09, 11.782], [4.673, 7.078, 14.824], [9.471, 10.301, 11.175], [3.418, 10.22, 11.871], [10.082, 3.724, 10.726], [8.534, 5.176, 18.977], [4.453, 9.65, 7.144], [8.896, 9.505, 13.505], [8.537, 1.467, 6.695], [9.387, 4.458, 13.436], [3.401, 4.974, 11.845], [7.376, 3.233, 5.382], [0.946, 4.693, 7.384], [1.256, 3.435, 17.746], [5.812, 0.117, 10.993], [6.876, 3.673, 9.305], [5.668, 2.308, 6.907], [4.914, 9.546, 11.819], [1.974, 0.455, 11.736], [7.638, 4.477, 6.423], [7.627, 4.615, 10.374], [6.966, 2.113, 9.774], [7.037, 1.801, 6.167], [3.736, 7.984, 9.202], [3.516, 5.964, 14.646], [10.406, 10.277, 9.872], [4.227, 7.091, 6.796], [0.634, 2.072, 6.975], [2.06, 8.692, 7.277], [9.446, 6.184, 11.451], [1.936, 4.637, 11.257], [4.218, 5.769, 10.708], [9.53, 0.263, 17.16], [1.444, 0.099, 10.252], [0.863, 7.272, 19.049], [10.15, 5.696, 7.407], [9.183, 5.983, 13.029], [1.544, 3.213, 7.713], [5.978, 0.838, 9.554], [6.539, 0.26, 5.79], [0.088, 8.867, 9.109], [5.784, 6.479, 8.772], [7.687, 3.846, 7.921], [4.573, 2.698, 8.033], [5.248, 8.565, 14.806], [4.805, 7.056, 9.97], [0.469, 8.68, 7.527], [9.09, 5.178, 6.282], [5.259, 8.105, 11.12], [5.279, 3.87, 8.947], [4.308, 4.586, 15.079], [10.352, 9.984, 6.752], [3.244, 0.697, 17.156], [9.827, 0.08, 12.741], [9.738, 0.863, 8.882], [1.162, 3.3, 10.818], [5.798, 6.813, 7.165], [9.207, 5.047, 10.329], [4.536, 1.378, 8.989], [9.944, 0.983, 7.281], [3.575, 8.362, 7.614], [7.75, 6.639, 13.466], [6.461, 5.6, 6.336], [9.66, 5.622, 16.657], [6.073, 9.755, 7.006], [10.207, 3.115, 17.417], [9.519, 5.755, 8.901], [6.605, 8.215, 6.854], [3.15, 3.108, 7.372], [6.627, 10.364, 8.422], [1.504, 2.949, 9.301], [10.481, 7.232, 7.01], [4.634, 1.348, 22.801], [6.325, 7.959, 20.39], [1.132, 8.069, 24.19], [1.129, 9.323, 22.607], [10.123, 10.486, 20.579], [6.38, 5.485, 23.09], [10.003, 5.281, 20.956], [1.134, 6.598, 22.803], [6.38, 4.11, 24.56], [8.128, 9.325, 22.608], [9.881, 5.486, 23.09], [4.633, 2.818, 24.192], [6.376, 0.27, 17.141], [1.138, 3.667, 20.623], [9.692, 1.4, 18.796], [6.627, 4.67, 17.161], [8.131, 6.601, 22.8], [10.151, 6.978, 13.92], [4.721, 2.515, 18.689], [1.135, 4.072, 22.61], [4.694, 10.365, 19.169], [8.524, 8.026, 18.676], [0.373, 6.929, 15.789], [1.089, 9.036, 20.463], [3.029, 1.076, 19.272], [2.883, 1.67, 24.618], [2.881, 4.111, 24.569], [3.128, 5.967, 13.09], [8.055, 3.904, 20.463], [9.877, 1.671, 24.618], [2.883, 6.922, 24.618], [6.364, 5.111, 20.985], [6.399, 10.481, 21.001], [4.725, 4.015, 17.118], [6.78, 8.636, 15.421], [6.381, 9.362, 24.566], [8.132, 1.353, 22.792], [4.632, 6.6, 22.799], [2.792, 10.446, 20.992], [9.879, 0.235, 23.091], [4.71, 3.922, 20.492], [6.38, 6.919, 24.617], [9.881, 6.921, 24.616], [4.638, 9.324, 22.605], [4.629, 4.073, 22.609], [2.881, 0.236, 23.09], [2.962, 7.886, 20.596], [9.827, 2.738, 20.523], [1.13, 1.348, 22.807], [4.682, 8.976, 20.6], [4.633, 8.069, 24.19], [1.273, 2.139, 18.874], [2.882, 9.362, 24.559], [8.131, 2.819, 24.186], [6.337, 1.184, 19.217], [7.972, 2.558, 18.679], [8.132, 4.077, 22.604], [6.386, 1.668, 24.615], [8.131, 8.07, 24.191], [9.88, 4.113, 24.562], [6.384, 0.233, 23.09], [2.974, 2.661, 20.651], [4.27, 5.114, 18.837], [8.076, 9.499, 17.218], [8.008, 9.008, 20.507], [6.806, 2.96, 13.302], [1.131, 2.821, 24.194], [4.282, 9.39, 15.802], [2.882, 5.483, 23.095], [9.876, 9.362, 24.563], [9.737, 7.887, 20.884], [2.789, 5.19, 20.969], [2.729, 9.193, 17.164], [8.428, 4.279, 17.149], [1.786, 9.907, 18.743], [9.2, 8.24, 15.993], [1.312, 4.71, 18.827], [2.189, 6.112, 15.53], [5.382, 9.244, 13.344], [0.949, 10.35, 12.86], [2.597, 3.51, 16.921], [1.37, 8.628, 16.246], [4.751, 0.768, 16.132], [4.295, 1.124, 14.35], [2.722, 6.36, 19.254], [9.681, 6.622, 19.496], [5.433, 2.519, 16.019], [8.314, 8.117, 14.404], [9.41, 1.516, 13.301], [8.304, 3.159, 15.678], [8.01, 10.492, 19.111], [3.447, 7.728, 17.945], [4.173, 3.649, 12.31], [6.356, 2.643, 20.646], [8.469, 2.955, 13.935], [4.972, 2.927, 13.964]]}, "structure_after_r2SCAN": {"cell_angstrom": [10.5, 10.5, 30.0], "elements": "O O O O O O O O O O Si O O Si O Si O Si Si Si O O Si O Si Si O O O O O O O O O Si Si Si Si O O O O Si Si Si Si O O O O O O Si O Si Si Si O Si Si O O O Si O O O O O O O O O Hf O O Hf O O O O Hf Hf O Hf Hf O O O O O O O Hf Hf Hf O O O Hf O O O O Hf O O O O O Hf Hf O O O O Hf O O O Hf Hf O O Hf Hf O O O Hf O Hf O O Hf Hf O Hf O Hf O O O Ti Ti O O O O O O O O Ti O Sn Ti O Ti O O O O O O Ti Sn", "tags": "111111010110011001101100110001111110100000001100101011010100010101000000212212122222111121121111122112211112221212222211212122112222211111212211111111111111111111111111", "positions_angstrom": [[1.746, 2.13, 11.772], [4.678, 7.322, 14.918], [9.483, 10.373, 11.198], [3.411, 10.264, 11.906], [10.169, 3.844, 10.798], [8.999, 5.617, 19.138], [4.453, 9.65, 7.144], [8.826, 9.799, 13.576], [8.537, 1.467, 6.695], [9.662, 4.746, 13.577], [3.539, 4.994, 11.914], [7.376, 3.233, 5.382], [0.946, 4.693, 7.384], [1.657, 3.842, 17.977], [5.814, 0.146, 10.998], [6.876, 3.673, 9.305], [5.668, 2.308, 6.907], [4.907, 9.593, 11.822], [1.974, 0.498, 11.744], [7.638, 4.477, 6.423], [7.657, 4.6, 10.379], [6.967, 2.113, 9.769], [7.037, 1.801, 6.167], [3.736, 7.984, 9.202], [3.635, 6.12, 14.698], [10.406, 10.283, 9.878], [4.227, 7.091, 6.796], [0.634, 2.072, 6.975], [2.06, 8.692, 7.277], [9.413, 6.281, 11.46], [2.096, 4.636, 11.287], [4.339, 5.774, 10.76], [10.042, 0.646, 17.397], [1.441, 0.103, 10.273], [1.308, 7.677, 19.388], [10.15, 5.696, 7.407], [9.326, 6.231, 13.072], [1.544, 3.213, 7.713], [5.978, 0.838, 9.554], [6.539, 0.26, 5.79], [0.088, 8.867, 9.109], [5.784, 6.479, 8.772], [7.687, 3.846, 7.921], [4.573, 2.698, 8.033], [5.304, 8.781, 14.848], [4.826, 7.079, 9.979], [0.469, 8.68, 7.527], [9.09, 5.178, 6.282], [5.251, 8.153, 11.126], [5.279, 3.87, 8.947], [4.541, 4.829, 15.199], [10.352, 9.984, 6.752], [3.69, 1.014, 17.349], [9.824, 0.262, 12.744], [9.738, 0.863, 8.882], [1.233, 3.361, 10.823], [5.798, 6.813, 7.165], [9.218, 5.1, 10.358], [4.536, 1.378, 8.989], [9.944, 0.983, 7.281], [3.575, 8.362, 7.614], [7.896, 6.84, 13.581], [6.461, 5.6, 6.336], [9.918, 5.947, 16.641], [6.073, 9.755, 7.006], [10.615, 3.527, 17.644], [9.519, 5.755, 8.901], [6.605, 8.215, 6.854], [3.15, 3.108, 7.372], [6.627, 10.364, 8.422], [1.504, 2.949, 9.301], [10.481, 7.232, 7.01], [5.081, 1.797, 23.023], [6.819, 8.421, 20.615], [1.579, 8.518, 24.413], [1.576, 9.772, 22.83], [10.556, 10.897, 20.8], [6.828, 5.934, 23.313], [10.391, 5.711, 21.191], [1.581, 7.047, 23.025], [6.827, 4.559, 24.783], [8.575, 9.774, 22.83], [10.328, 5.935, 23.313], [5.08, 3.267, 24.415], [6.836, 0.558, 17.276], [1.607, 4.063, 20.854], [10.122, 1.83, 19.018], [7.005, 4.988, 17.306], [8.578, 7.05, 23.023], [10.298, 7.302, 13.883], [5.156, 2.926, 18.893], [1.582, 4.521, 22.833], [5.166, 10.798, 19.39], [9.036, 8.499, 18.894], [0.554, 7.267, 15.745], [1.548, 9.448, 20.69], [3.468, 1.458, 19.435], [3.33, 2.119, 24.84], [3.328, 4.56, 24.791], [3.279, 6.018, 13.14], [8.512, 4.378, 20.655], [10.324, 2.12, 24.84], [3.33, 7.37, 24.841], [6.808, 5.55, 21.19], [6.86, 10.94, 21.224], [5.092, 4.356, 17.282], [6.834, 8.825, 15.421], [6.828, 9.81, 24.788], [8.579, 1.802, 23.014], [5.079, 7.049, 23.021], [3.23, 10.873, 21.193], [10.326, 0.684, 23.314], [5.157, 4.35, 20.694], [6.827, 7.368, 24.84], [10.328, 7.37, 24.839], [5.084, 9.773, 22.828], [5.076, 4.522, 22.832], [3.328, 0.684, 23.313], [3.48, 8.316, 20.745], [10.266, 3.177, 20.73], [1.578, 1.797, 23.03], [5.176, 9.428, 20.831], [5.08, 8.518, 24.413], [1.698, 2.543, 19.094], [3.329, 9.811, 24.782], [8.578, 3.268, 24.409], [6.781, 1.634, 19.434], [8.401, 3.002, 18.862], [8.578, 4.526, 22.827], [6.833, 2.117, 24.838], [8.578, 8.519, 24.414], [10.327, 4.562, 24.784], [6.831, 0.682, 23.312], [3.426, 3.076, 20.843], [4.692, 5.506, 19.024], [8.585, 9.909, 17.42], [8.492, 9.486, 20.727], [7.084, 3.424, 13.531], [1.578, 3.27, 24.417], [4.448, 9.679, 15.898], [3.329, 5.932, 23.318], [10.323, 9.812, 24.785], [10.161, 8.321, 21.154], [3.227, 5.622, 21.182], [2.986, 9.512, 17.295], [8.798, 4.591, 17.271], [2.199, 10.292, 18.941], [9.373, 8.595, 16.047], [1.723, 5.115, 19.057], [2.279, 6.283, 15.532], [5.373, 9.348, 13.347], [0.932, 10.45, 12.888], [3.0, 3.891, 17.162], [1.597, 8.874, 16.438], [5.199, 0.994, 16.305], [4.823, 1.31, 14.492], [3.162, 6.766, 19.452], [10.109, 7.05, 19.763], [5.712, 2.807, 16.215], [8.366, 8.366, 14.501], [9.508, 1.754, 13.257], [8.709, 3.396, 15.854], [8.453, 10.96, 19.312], [3.736, 8.048, 18.018], [4.318, 3.697, 12.464], [6.807, 3.085, 20.845], [8.766, 3.237, 14.074], [5.246, 3.185, 14.125]]}, "run_times": ["melt and quench of 2 cells with the learned potential PET-MAD, 64 runs (168 atoms): 2,200 to 5,316 s each on 4 vCPUs (AMD EPYC, Intel Xeon).", "r²SCAN relaxation, 128 runs (168 atoms): 105 to 1,274 s each on 16 vCPUs (AMD EPYC, Intel Xeon).", "HSE06 single point, 4 runs (168 atoms): 670 to 1,073 s each on 16 vCPUs (AMD EPYC, Intel Xeon)."]}